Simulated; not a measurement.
{"material": "amorphous Sc₀.₆Hf₀.₄O₁.₇ on 4H-SiC", "family": "amorphous insulators on GaN and silicon carbide", "design": {"channel": "4H-SiC", "host": "Sc", "guest": "Hf", "share": 0.4, "nitrogen": 0}, "what": "one cell of amorphous Sc₀.₆Hf₀.₄O₁.₇", "formula": "Hf16Sc24O68", "method": "Quenched from the melt with the learned potential PET-MAD, which also gave the vibrations, and relaxed with its cell in r²SCAN (our DFT code). The gap with vibrations is from one snapshot, so its difference from the gap at rest is noisy. A gap is at Γ. It passes over one filled level for every 20 anions, and up to as many empty ones that are spread over fewer than ten atoms. The optical permittivity is from r²SCAN in VASP.", "check_against_measurements": {"summary": "Barriers for holes were compared with 18 photoemission values from three groups, mostly of simple oxides on GaN. A change of insulator within one group's values was 0.63 eV off, against 1.03 eV for predicting no change, but among the metal oxides alone it was hardly better than predicting no change. Barriers for electrons failed the same check (1.6 eV off, no better than no change), and oxynitrides, the interface's own dipole and the other properties are unchecked.", "properties": {"barrier for holes": {"bar": "missed, with an error in a change of 0.63 eV, where 0.5 was allowed and predicting no change gives 1.03", "least_change_taken_as_resolved": "0.65 eV"}}, "failed": {"barrier for electrons": "an error in a change of 1.63 eV, against a bar of 0.50 and 1.60 for predicting no change"}}, "known_limit": "Against 12 measured cases on GaN and SiC, ten of this method's conduction edges were within about 0.8 eV, as often high as low. MgO's was about 3 eV too low, and that of an oxide of Al and Ti 1.5 eV too high. So a change in the barrier for electrons between insulators was no better than predicting none.", "caveats": ["By our own rule, a cell is partly crystallised if its cations' strongest Bragg peak is over half a perfect crystal's. Glassy ones have 0.15 to 0.4 of it, and some lie between.", "The hybrid's gaps of these glasses can miss those of real films by about 2 eV either way. Silica's is 9.9 eV against a measured 8.9 (Afanas'ev and Stesmans, 2000), and MgO's barriers on GaN are 2.3 eV for holes and 0.1 for electrons, against a measured 1.2 and 2.8 (Supardan and colleagues, 2019)."], "quench_ps": 14.1, "partly_crystallised": false, "density_g_cm3": 6.213, "optical_permittivity_zz": 4.203, "gap_ev": {"r2scan": 4.425, "hse06": 5.586, "dielectric_dependent_pbe0": 6.229, "dielectric_dependent_pbe0_with_vibrations": 6.113}, "cations": {"Hf": {"anions_around": 6.438, "median_bond_angstrom": 2.107}, "Sc": {"anions_around": 6.167, "median_bond_angstrom": 2.12}}, "largest_force_left_ev_angstrom": 0.046, "structure_from_learned_potential": {"lattice_angstrom": [[11.02, 0.0, 0.0], [0.0, 11.02, 0.0], [0.0, 0.0, 11.02]], "sites_fractional": [["O", 0.9702, 0.3059, 0.5984], ["O", 0.9198, 0.3267, 0.825], ["O", 0.9224, 0.4925, 0.0375], ["O", 0.2436, 0.0731, 0.6989], ["O", 0.4114, 0.0714, 0.4761], ["O", 0.171, 0.8818, 0.5251], ["Sc", 0.6621, 0.4776, 0.4541], ["Sc", 0.074, 0.5833, 0.1894], ["Sc", 0.9043, 0.6091, 0.4067], ["O", 0.3985, 0.2227, 0.2494], ["Sc", 0.8976, 0.9148, 0.8527], ["O", 0.7972, 0.8343, 0.7253], ["O", 0.8487, 0.7674, 0.9759], ["Sc", 0.9552, 0.4619, 0.69], ["Sc", 0.6794, 0.1149, 0.0354], ["O", 0.0224, 0.0838, 0.5667], ["Hf", 0.2569, 0.7764, 0.067], ["Sc", 0.3131, 0.2227, 0.773], ["O", 0.2343, 0.6754, 0.2242], ["O", 0.4664, 0.4032, 0.5271], ["Hf", 0.5106, 0.4438, 0.7088], ["Hf", 0.2458, 0.054, 0.5176], ["Sc", 0.7509, 0.6676, 0.647], ["O", 0.6787, 0.7873, 0.1942], ["O", 0.4104, 0.451, 0.1499], ["O", 0.5374, 0.7844, 0.8916], ["Hf", 0.7002, 0.9643, 0.6407], ["O", 0.4829, 0.7592, 0.3556], ["O", 0.292, 0.6388, 0.9486], ["O", 0.7266, 0.6612, 0.4047], ["Hf", 0.7259, 0.5965, 0.1966], ["O", 0.2286, 0.7121, 0.678], ["O", 0.9729, 0.7558, 0.5], ["O", 0.901, 0.1833, 0.3396], ["Sc", 0.4932, 0.8717, 0.213], ["O", 0.1339, 0.2327, 0.8588], ["Hf", 0.394, 0.1049, 0.102], ["O", 0.7964, 0.973, 0.0097], ["O", 0.8179, 0.4622, 0.3177], ["Hf", 0.259, 0.3412, 0.2082], ["O", 0.5451, 0.4572, 0.8948], ["O", 0.033, 0.7772, 0.8108], ["O", 0.619, 0.2921, 0.3792], ["Sc", 0.2798, 0.4292, 0.5272], ["Sc", 0.449, 0.9427, 0.8493], ["Hf", 0.4805, 0.6203, 0.9511], ["Hf", 0.966, 0.6457, 0.9127], ["O", 0.7029, 0.4155, 0.1153], ["O", 0.2209, 0.252, 0.5214], ["O", 0.3846, 0.8779, 0.6967], ["Sc", 0.9824, 0.9348, 0.4541], ["O", 0.0782, 0.5771, 0.3719], ["Sc", 0.6735, 0.8214, 0.0113], ["Sc", 0.729, 0.4272, 0.9121], ["O", 0.6625, 0.1355, 0.56], ["O", 0.094, 0.3018, 0.2872], ["O", 0.5393, 0.9779, 0.0506], ["O", 0.8343, 0.5764, 0.7985], ["O", 0.0569, 0.9781, 0.0705], ["O", 0.6012, 0.988, 0.3136], ["O", 0.3275, 0.9341, 0.158], ["O", 0.2098, 0.1658, 0.1107], ["Sc", 0.4389, 0.7286, 0.6119], ["Hf", 0.0376, 0.3595, 0.9695], ["O", 0.0761, 0.5065, 0.8464], ["O", 0.9632, 0.2329, 0.0864], ["O", 0.716, 0.2449, 0.9188], ["O", 0.3135, 0.4056, 0.7246], ["O", 0.6846, 0.3817, 0.7192], ["Sc", 0.1669, 0.0599, 0.9471], ["O", 0.1316, 0.0764, 0.3666], ["Hf", 0.044, 0.1059, 0.2049], ["Sc", 0.1903, 0.8778, 0.739], ["O", 0.5964, 0.5812, 0.6044], ["O", 0.608, 0.8198, 0.5767], ["Sc", 0.7203, 0.1132, 0.3708], ["O", 0.0477, 0.0123, 0.8154], ["O", 0.4358, 0.7128, 0.1184], ["O", 0.485, 0.2436, 0.7065], ["O", 0.7924, 0.9528, 0.4718], ["Sc", 0.6595, 0.8277, 0.3943], ["O", 0.073, 0.7233, 0.0619], ["O", 0.9511, 0.9498, 0.2741], ["Hf", 0.0449, 0.2351, 0.4505], ["O", 0.3284, 0.6313, 0.4783], ["Sc", 0.8452, 0.3202, 0.2035], ["O", 0.5745, 0.5227, 0.2939], ["O", 0.8295, 0.0814, 0.7431], ["O", 0.294, 0.4487, 0.3471], ["O", 0.7164, 0.1905, 0.1957], ["O", 0.6579, 0.6254, 0.0251], ["Sc", 0.931, 0.8453, 0.1296], ["Hf", 0.5542, 0.3368, 0.202], ["Sc", 0.239, 0.5667, 0.7806], ["Hf", 0.394, 0.6033, 0.2897], ["O", 0.901, 0.6732, 0.2212], ["Hf", 0.1503, 0.6858, 0.5114], ["O", 0.5244, 0.2227, 0.0597], ["O", 0.8404, 0.5305, 0.562], ["O", 0.2575, 0.8937, 0.9151], ["O", 0.353, 0.1113, 0.9201], ["O", 0.4292, 0.6094, 0.7595], ["Sc", 0.6677, 0.2041, 0.7515], ["Hf", 0.9872, 0.1705, 0.7328], ["O", 0.1242, 0.5218, 0.6048], ["Sc", 0.5034, 0.218, 0.5121], ["O", 0.5986, 0.0244, 0.784], ["O", 0.1557, 0.4388, 0.0904]]}, "structure_after_r2scan": {"lattice_angstrom": [[11.107, -0.137, -0.025], [-0.137, 10.896, 0.064], [-0.025, 0.064, 11.094]], "sites_fractional": [["O", 0.9689, 0.3119, 0.5904], ["O", 0.9286, 0.3195, 0.8142], ["O", 0.9154, 0.4785, 0.0338], ["O", 0.2386, 0.0818, 0.6927], ["O", 0.4067, 0.0845, 0.4791], ["O", 0.1742, 0.888, 0.5262], ["Sc", 0.6691, 0.4664, 0.4703], ["Sc", 0.0812, 0.5704, 0.1987], ["Sc", 0.9051, 0.6085, 0.4119], ["O", 0.3949, 0.2196, 0.2459], ["Sc", 0.8994, 0.9186, 0.8582], ["O", 0.7944, 0.832, 0.7362], ["O", 0.8561, 0.7704, 0.9845], ["Sc", 0.9589, 0.4627, 0.6907], ["Sc", 0.6784, 0.1273, 0.0273], ["O", 0.022, 0.0873, 0.5596], ["Hf", 0.2633, 0.7685, 0.0653], ["Sc", 0.3142, 0.2233, 0.7775], ["O", 0.2376, 0.67, 0.2238], ["O", 0.4522, 0.4024, 0.5244], ["Hf", 0.5053, 0.4443, 0.7009], ["Hf", 0.2404, 0.066, 0.511], ["Sc", 0.747, 0.6626, 0.6712], ["O", 0.6845, 0.79, 0.1938], ["O", 0.409, 0.4475, 0.1477], ["O", 0.5421, 0.7862, 0.8938], ["Hf", 0.7032, 0.9648, 0.6455], ["O", 0.4868, 0.7543, 0.3533], ["O", 0.2981, 0.6339, 0.947], ["O", 0.7289, 0.6592, 0.3955], ["Hf", 0.7202, 0.5985, 0.2114], ["O", 0.2322, 0.7171, 0.6778], ["O", 0.9786, 0.7581, 0.4959], ["O", 0.897, 0.1766, 0.3336], ["Sc", 0.499, 0.8698, 0.2111], ["O", 0.1383, 0.2311, 0.8635], ["Hf", 0.3945, 0.1034, 0.1006], ["O", 0.7844, 0.9821, 0.9897], ["O", 0.8173, 0.4519, 0.3343], ["Hf", 0.2567, 0.3375, 0.2033], ["O", 0.5633, 0.4677, 0.8764], ["O", 0.0327, 0.7735, 0.8098], ["O", 0.6153, 0.2852, 0.3822], ["Sc", 0.274, 0.4331, 0.5221], ["Sc", 0.4565, 0.9485, 0.8523], ["Hf", 0.4844, 0.62, 0.9474], ["Hf", 0.97, 0.6458, 0.9168], ["O", 0.7025, 0.4189, 0.1294], ["O", 0.2081, 0.259, 0.5119], ["O", 0.3872, 0.8849, 0.7036], ["Sc", 0.9787, 0.9366, 0.4527], ["O", 0.0788, 0.5757, 0.3792], ["Sc", 0.6797, 0.826, 0.013], ["Sc", 0.7326, 0.45, 0.9468], ["O", 0.6632, 0.1274, 0.5599], ["O", 0.0828, 0.3125, 0.2778], ["O", 0.5409, 0.9819, 0.0516], ["O", 0.829, 0.5688, 0.8125], ["O", 0.0483, 0.9724, 0.0662], ["O", 0.6008, 0.9832, 0.3177], ["O", 0.3319, 0.9282, 0.1558], ["O", 0.2062, 0.1612, 0.1111], ["Sc", 0.4363, 0.7335, 0.6149], ["Hf", 0.0353, 0.3531, 0.9664], ["O", 0.0748, 0.5083, 0.849], ["O", 0.9562, 0.227, 0.0837], ["O", 0.7149, 0.267, 0.9111], ["O", 0.3121, 0.4055, 0.7229], ["O", 0.6669, 0.3659, 0.6369], ["Sc", 0.1657, 0.0547, 0.9501], ["O", 0.1271, 0.0833, 0.3597], ["Hf", 0.0373, 0.1017, 0.2], ["Sc", 0.1943, 0.8834, 0.7375], ["O", 0.5942, 0.5867, 0.6052], ["O", 0.6039, 0.8243, 0.5805], ["Sc", 0.716, 0.1128, 0.3723], ["O", 0.0515, 0.0113, 0.8129], ["O", 0.4398, 0.7087, 0.1171], ["O", 0.4866, 0.2449, 0.7183], ["O", 0.7934, 0.9497, 0.4757], ["Sc", 0.6579, 0.8252, 0.4019], ["O", 0.0777, 0.7118, 0.0644], ["O", 0.9503, 0.9431, 0.2732], ["Hf", 0.036, 0.2412, 0.4424], ["O", 0.3255, 0.6323, 0.4779], ["Sc", 0.8469, 0.3209, 0.2061], ["O", 0.5702, 0.5146, 0.3003], ["O", 0.8366, 0.0843, 0.7392], ["O", 0.2874, 0.4472, 0.3412], ["O", 0.7124, 0.1916, 0.1947], ["O", 0.6589, 0.6223, 0.0311], ["Sc", 0.9414, 0.827, 0.1383], ["Hf", 0.5504, 0.3333, 0.2102], ["Sc", 0.2386, 0.5664, 0.7794], ["Hf", 0.3964, 0.5989, 0.2896], ["O", 0.9054, 0.6574, 0.2224], ["Hf", 0.1526, 0.6912, 0.5136], ["O", 0.5241, 0.2274, 0.0593], ["O", 0.8417, 0.5455, 0.574], ["O", 0.2548, 0.8903, 0.9164], ["O", 0.3522, 0.1083, 0.9216], ["O", 0.4267, 0.6109, 0.757], ["Sc", 0.6786, 0.2139, 0.7434], ["Hf", 0.9966, 0.1699, 0.7254], ["O", 0.1237, 0.5261, 0.6107], ["Sc", 0.5105, 0.2222, 0.5247], ["O", 0.6046, 0.0328, 0.7854], ["O", 0.1561, 0.435, 0.0835]]}, "run_times": ["r²SCAN and HSE06 on the channel's crystal in our DFT code (8 atoms): 8 s on 16 vCPUs (Intel Xeon).", "melt, quench and vibrations of the glass with PET-MAD, 6 runs (108 atoms): 1,511 to 1,806 s each on 4 vCPUs (AMD EPYC).", "r²SCAN relaxation of the glass in our DFT code, 6 runs (108 atoms): 99 to 429 s each on 16 vCPUs (AMD EPYC).", "levels of the glass in our DFT code, once with HSE06 and twice with dielectric-dependent PBE0, 6 runs (108 atoms): 391 to 631 s each on 16 vCPUs (AMD EPYC).", "melt and quench of the insulator on the channel with PET-MAD, 10 runs (280 atoms): 1,026 to 1,794 s each on 16 vCPUs (AMD EPYC, Intel Xeon).", "r²SCAN relaxation of the stack in our DFT code, 10 runs (376 atoms): 230 to 771 s each on 16 vCPUs (AMD EPYC, Intel Xeon)."]}